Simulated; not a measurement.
{"formula": "Ca2CoC", "space_group": "I-42d", "property": "electric field gradients and quadrupole couplings", "method": {"name": "r²SCAN", "program": "dft", "known_error": "In our tests on 74 crystals, none a known magnet or with a U, 83 quadrupole couplings lay typically 10% from the measured ones, but small ones can be far off, and in four salts with nearly degenerate d orbitals Fe's Mössbauer splittings were mostly 1.6 to 3 times too large."}, "notes": ["The gradients are for atoms at rest. Vzz is the tensor's principal value of largest size. A coupling is the size of eQVzz/h, for the isotope's tabulated quadrupole moment Q (Stone, IAEA, INDC(NDS)-0833, 2021).", "The remaining notes are on the crystal's structure and ground state.", "r²SCAN puts the magnetic metals Cr, Fe and Co too low in energy beside many of their compounds, so one that has been made can seem unstable, most of all where that element is among its competing phases.", "r²SCAN can give a metal moments that are too large, or that the real one lacks, and can choose the wrong order."], "caution": "Some of these results are doubtful; see the notes after them.", "structure": {"cell": {"a": 9.94, "c": 3.616}, "sites": [["Ca", "8d", 0.4521, 0.25, 0.125], ["Co", "4a", 0, 0, 0], ["C", "4b", 0, 0, 0.5]], "relaxed_in": "r²SCAN", "starting_structure": "a calculated one from the Alexandria database"}, "values": {"sites": {"Ca": {"Vzz_1e21_V_per_m2": -7.44, "asymmetry": 0.03, "isotope": "43Ca", "quadrupole_coupling_size_MHz": 7.34, "highest_NQR_line_MHz": 1.57}, "Co": {"Vzz_1e21_V_per_m2": -8.62, "asymmetry": 0.04, "Vzz_axis": "along c (towards a neighbouring C)", "isotope": "59Co", "quadrupole_coupling_size_MHz": 87.5, "highest_NQR_line_MHz": 18.8}, "C": {"Vzz_1e21_V_per_m2": -4.22, "asymmetry": 0.02}}}, "ground_state": {"method": "r²SCAN", "program": "dft", "energy_above_hull_meV_per_atom": 84, "magnetic_order": "antiferromagnetic"}, "notes_on_the_results": {"notes": ["Among the atoms of Co, Vzz lies along 2 different directions.", "By Löwdin's projections, Co's d orbitals hold 7.78 electrons, and dxy + dx²−y² − (dxz + dyz)/2 − dz² is +0.69, with z along the axis of Vzz. These counts move charge from anions to cations, so they compare only between sites with like neighbours, and to about 0.03 electron. A positive imbalance makes Vzz more positive, but uneven p orbitals, which aren't counted, often outweigh it.", "At Ca and C, a coarser mesh of k-points may change the gradient by up to a quarter, or by 0.04 × 10²¹ V/m² where it is small.", "The gradients are those of the magnetic state, whose order, uneven filling of the orbitals or slight distortion can give a site a gradient or an asymmetry that the structure's symmetry forbids. Where it makes a site's atoms differ, the largest is given. Vzz runs from −7.44 to −7.17 at Ca. An NQR line leaves out the hyperfine field of that order, which would split it.", "The remaining notes are on the crystal's structure and ground state.", "In its magnetic order, a distortion strains the crystal by up to 0.8% and shifts atoms by up to 0.04 Å, which is averaged out in the structure that is given."]}, "run_times": {"this_property": ["r²SCAN single point with electric field gradients, 2 runs (16 atoms, spin-polarised): 4.5 min (288 k-points) and 9.8 min (600 k-points) on 16 vCPUs (Intel Xeon).", "r²SCAN single point (16 atoms, 288 k-points, spin-polarised): 5.3 min on 16 vCPUs (Intel Xeon).", "Together these used 5.3 vCPU-hours."]}}